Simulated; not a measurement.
{"formula": "CaIrCuSi2", "space_group": "I-4m2", "property": "Mössbauer parameters", "of": {"nucleus": "193Ir"}, "method": {"name": "r²SCAN", "program": "dft", "known_error": "These runs use's own PAW data, which differ from the ground state's."}, "notes": ["Spin–orbit coupling is left out, which can move the gradients at and beside Ir. In our tests it moved some heavy elements' by next to nothing, and Bi's in Bi₂Se₃ by over half."], "structure": {"cell": {"a": 4.058, "c": 9.963}, "sites": [["Ca", "2a", 0, 0, 0], ["Ir", "2c", 0, 0.5, 0.25], ["Cu", "2d", 0, 0.5, 0.75], ["Si", "4e", 0, 0, 0.3765]], "relaxed_in": "r²SCAN", "starting_structure": "a calculated one from the Alexandria database"}, "values": {"sites": {"Ir": {"isomer_shift_mm_per_s": 0.51, "quadrupole_splitting_mm_per_s": -2.06, "Vzz_1e21_V_per_m2": -13.4, "asymmetry": 0, "Vzz_axis": "along c"}}}, "ground_state": {"method": "r²SCAN", "program": "dft", "energy_above_hull_meV_per_atom": 68, "magnetic_order": "none"}, "notes_on_the_results": {"notes": ["The parameters are for atoms at rest. Velocities are for the γ ray of 73 keV. The splitting has the sign of eQVzz, for the ground level's tabulated quadrupole moment Q of +751 mb (Stone, IAEA, INDC(NDS)-0833, 2021).", "By Löwdin's projections in the DFT code, Ir's d orbitals hold 8.18 electrons, and dxy + dx²−y² − (dxz + dyz)/2 − dz² is −0.12, with z along the axis of Vzz. These counts move charge from anions to cations, so they compare only between sites with like neighbours, and to about 0.03 electron. A positive imbalance makes Vzz more positive, but uneven p orbitals, which aren't counted, often outweigh it.", "The isomer shift is against Ir metal, from the density at the nucleus by a straight line that is fitted to the measured shifts of 7 sites. So few sites make the known error itself unsure, and five of them are complex ions, which we calculated in salts of our own choice."]}, "run_times": {"this_property": ["r²SCAN single point with electric field gradients (5 atoms, 4,800 k-points): 53 s on 4 vCPUs (Intel Xeon).", "r²SCAN single point with electric field gradients on a coarser k-mesh as a check (5 atoms, 2,304 k-points): 17 s on 4 vCPUs (Intel Xeon).", "r²SCAN single point (5 atoms, 1,125 k-points): 17 s on 4 vCPUs (AMD EPYC).", "Together these used 5.8 vCPU-minutes."]}}